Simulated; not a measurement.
{"formula": "FeTi5N6", "space_group": "C2/m", "property": "magnetocrystalline anisotropy and orbital moments", "method": {"name": "r²SCAN with spin–orbit coupling, in the projected form, by second variation, summed by tetrahedra", "program": "dft", "known_error": "On 20 ferromagnetic metals in our tests, given their measured structures and orders, it had the measured easy direction for 16 and the anisotropy constant within a factor of two for 10, but another order can reverse its sign. r²SCAN has no unique form for spins that can tilt. On 60 random magnets with small cells, in the DFT code but with smearing, older PAW data and coarser k-meshes, the spin–orbit part in its multicollinear form, which we trust less, differed from the projected form's by a median of 21%, and had the other sign for 6. In the projected form, second variation came within 10% of self-consistent runs for 56 of the 58 of those that had both."}, "notes": ["The anisotropy field is 2K/M, the magnetic hardness is √(K/μ₀M²), and the bound on the energy product is for a coercivity as large as that field.", "The anisotropy is for 0 K, and includes the dipolar energy. We haven't tested the orbital moments against measurements.", "An element's sites are numbered as they come in the structure.", "The remaining notes are on the crystal's structure and ground state.", "r²SCAN can give a metal moments that are too large, or that the real one lacks, and can choose the wrong order."], "caution": "The crystal's structure or ground state is in some doubt; see the notes after the results.", "structure": {"cell": {"a": 5.184, "b": 8.972, "c": 5.185, "beta": 109.52}, "sites": [["Fe", "2a", 0, 0, 0], ["Ti", "2d", 0, 0.5, 0.5], ["Ti", "4g", 0, 0.3348, 0], ["Ti", "4h", 0, 0.1621, 0.5], ["N", "4i", 0.2547, 0, 0.7479], ["N", "8j", 0.2457, 0.3305, 0.7453]], "relaxed_in": "r²SCAN", "starting_structure": "a calculated one from the Alexandria database"}, "values": {"anisotropy_constant_MJ_per_m3": 0.042, "anisotropy_energy_meV_per_magnetic_atom": 0.03, "easy_axis": "b", "hard_axis": "[−0.87 0 1]", "direction_is_clear_of_the_k_point_error": true, "anisotropy_field_T": 0.25, "magnetic_hardness_parameter": 0.54, "bound_on_the_energy_product_kJ_per_m3": 36, "spin_magnetisation_T": 0.43, "orbital_moments_μB": {"spins along b": {"Fe": 0.045}, "spins along [1 0 0.93]": {"Fe": 0.044}}}, "ground_state": {"method": "r²SCAN", "program": "dft", "energy_above_hull_meV_per_atom": 34, "magnetic_order": "ferromagnetic", "kind_of_order_is_decided_in_this_method": false}, "notes_on_the_results": {"notes": ["Spin–orbit coupling is added to the collinear state by second variation. In r²SCAN the spin moments within atomic spheres are Fe 3.32, Ti1 0.11, Ti3 0.07, N1 0.05, N2 0.05 μB.", "The easiest direction is b. Spins along [1 0 0.93] cost 0.0301 meV per magnetic atom more, and along [−0.87 0 1], the hardest, 0.1884. The barrier between the first two is K = 0.042 MJ/m³, to within about 0.005 from the k-points and how they are summed.", "In meV per magnetic atom, the energy along [1 0 0.93] less that along b is made of +0.0310 from spin–orbit coupling in second variation with smearing, +0.0009 from removing the smearing and −0.0018 from the dipolar fields between the atoms (without a sample's shape). Half the change in each element's spin–orbit energy is Fe +0.0227, Ti +0.0069, N +0.0009. That splits what two elements cause together equally between them, and would add up to the first part if second order were exact.", "Orbital moments are means over a site's atoms, projected on orthogonalised (Löwdin) atomic orbitals, in second variation, and positive where parallel to the atom's spin.", "The dipolar part is summed over the spin density of the run without spin–orbit coupling. It leaves out each atom's field on itself, taking an atom to be all the points that lie nearest to it. With touching spheres as the atoms, it would be −0.0017 meV per magnetic atom, in place of −0.0018.", "In its projected form, r²SCAN sees the spin density only along the direction that is being tested, so a tilt of the spins away from that direction has no exchange field.", "The finest k-mesh has 2,744 points. The directions' energies are summed on it by tetrahedra, which have no smearing but converge more slowly with the k-mesh. The density, the spin and orbital moments and the elements' shares have a Gaussian smearing of 0.1 eV. The PAW data and the cutoff, of 561 eV, are the defaults of the DFT code.", "The remaining notes are on the crystal's structure and ground state.", "The magnetic order is undecided, since the lowest states are too close to rank with confidence."]}, "run_times": {"this_property": ["r²SCAN single point (12 atoms, 7×7×7 k-mesh, spin-polarised): 19 s on 4 vCPUs (AMD EPYC).", "NumPy and SciPy, dipolar sum over the spin density: 3 s on 4 vCPUs (AMD EPYC).", "r²SCAN single point with force-theorem magnetic anisotropy, continued from the converged state (12 atoms, 7×7×7 k-mesh, 14×14×14 k-mesh for the non-self-consistent bands, spin-polarised): 4.4 min on 4 vCPUs (AMD EPYC).", "Together these used 19 vCPU-minutes."]}}